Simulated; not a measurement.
{"title": "an adsorbed RuO taking F from the terrace, and leaving as RuOF, on Ru(0001) with 4 F on the cell's terrace", "sort": "a metal adatom's uptake of a ligand, and its desorption", "process": "chemical etching, by neutral molecules or atoms in a vacuum, with no ions, light or solvent", "equation": "*RuO + *F → RuOF(g)", "notation": "A star marks an atom or group that is bound to the metal, and (g) one molecule in the gas. The adatom is written with every ligand that touches it, whether or not that also touches the terrace.", "surface": "Ru(0001), with one Ru adatom as *RuO, and 4 further F on the terrace in each cell (4.0 per nm²). A learned potential relaxed 240 arrangements, and DFT 3 of the lowest that have just those ligands on the adatom, a further F near it and a whole terrace. The lowest that kept those ligands and the terrace in DFT is used, and another form may be lower.", "series": [{"series": "A metal's adatom takes a ligand from the terrace and desorbs (the element that it takes: F; the atoms of that element that it already has: 0; its other ligands, which are O atoms: 1; the atoms of that element on the cell's terrace: 4)", "what_changes": "the metal and its face", "here": "Ru on Ru(0001)"}, {"series": "A metal's adatom takes a ligand from the terrace and desorbs (the metal and its face: Ru on Ru(0001); the atoms of that element that it already has: 0; its other ligands, which are O atoms: 1; the atoms of that element on the cell's terrace: 4)", "what_changes": "the element that it takes", "here": "F"}, {"series": "A metal's adatom takes a ligand from the terrace and desorbs (the metal and its face: Ru on Ru(0001); the element that it takes: F; its other ligands, which are O atoms: 1; the atoms of that element on the cell's terrace: 4)", "what_changes": "the atoms of that element that it already has", "here": 0}, {"series": "A metal's adatom takes a ligand from the terrace and desorbs (the metal and its face: Ru on Ru(0001); the element that it takes: F; the atoms of that element that it already has: 0; the atoms of that element on the cell's terrace: 4)", "what_changes": "its other ligands, which are O atoms", "here": 1}, {"series": "A metal's adatom takes a ligand from the terrace and desorbs (the metal and its face: Ru on Ru(0001); the element that it takes: F; the atoms of that element that it already has: 0; its other ligands, which are O atoms: 1)", "what_changes": "the atoms of that element on the cell's terrace", "here": 4}], "method": {"slab": "The slab was cut from the bulk crystal, with 4 atomic layers. The lowest 2 are held at the bulk's places. For this record DFT relaxed all but the 32 held atoms of the slab's 70 (Ru₆₅OF₄), in a periodic cell of 10.79 by 10.79 Å at 120° (1.01 nm²) that is 22.5 Å high.", "dft": "Plane-wave PAW DFT, with a cutoff of 570 eV (around which the plane waves fade out), a 3×3 mesh of k-points shifted from Γ by 0.5 and 0.5 of a step, Gaussian smearing of 0.2 eV and a dipole correction. Each gas is one molecule in a box, at the same cutoff. Structures were converged on r²SCAN+rVV10's own forces, to 0.03 eV/Å unless a doubt says otherwise, by our optimiser, in which a learned potential only chooses the next point. Each energy is then a single point with a search for lower electronic states, magnetic ones included. The values in rev-vdW-DF2 and RPBE are such single points on r²SCAN+rVV10's structures, and not those methods' own minima or saddles. RPBE has no dispersion term, so can put a state that dispersion binds, as it does a large adsorbed molecule, far too high.", "search": "Paths were searched with the potential PET-MAD (PET-MAD-S 1.6, learned from r²SCAN without spin), with D3(BJ) added. From 4 choices of reacting atoms it relaxed 391 poses with the bonds half made, tried to climb from 26 of them to saddles, and drove the bonds from 40 other starts, and found 63 paths, repeats included. The choices were of these sorts: with F pulled along the terrace; with F pulled off the terrace. One of the lowest paths was then tried in DFT. Each saddle has a negative curvature in DFT, and was followed down on both sides. A lower path, or another reaction altogether, may exist. Beside those counts, a second search from 59 new starts, with another learned potential, offered DFT one further path. DFT's choice at that stage came from it. The path from those searches leaves out a move of over 1 Å on the terrace. So a learned potential tried 273 hops, turns and uptakes, in search of a whole route, with any minima that the terrace's symmetry or an exchange of like atoms relates taken as one. DFT sized 1 route, by a few steps of relaxation at new minima, and across the proposed modes of new saddles. The record gives the best that DFT then followed, with each saddle converged and followed down on both sides. Not every saddle's vibrations were calculated, and at those without, only a few directions were tested for a second negative curvature.", "zero_point_terms": "They are harmonic, from the vibrations of 8 atoms at and around the reacting bonds, with all the others held.", "warnings": "The optimiser's points go through the program's interface for dynamics, which can warn of a trajectory's energy whenever the search jumps to an unrelated structure. A real change of electronic state at a given structure shows against its single point, and is then listed as a doubt."}, "known_errors": ["This sort of step hasn't been checked against measurements. In a related check of 14 measured bonds of H, O, Cl and I atoms to metals, r²SCAN+rVV10 overbound by a mean 12% (28% in the four with a halogen), where RPBE erred by 5%.", "In 25 such steps whose site and path were searched again, from other seeds and harder, the barrier moved by a mean 0.09 eV (16%). It fell by 0.1 to 0.2 eV in four, and rose by 0.1 to 0.5 eV in six. ", "Energies are electronic ones, extrapolated to no smearing, with no zero-point, thermal or entropy terms and no spin–orbit coupling. They hold for this slab and coverage, and the slab's size wasn't varied for this case.", "The adatom stands for one that a step edge, an ion or earlier etching has supplied, and the cost of making it isn't included. Real metals often etch through a thicker reacted layer, or as dimers and trimers, which weren't calculated."], "doubts": ["The leaving molecule has an open shell, for which semilocal DFT without spin–orbit coupling is less sure. That bears only on the energies to the gas.", "Some of these results are doubtful; see the notes after them."], "reacting_bonds": {"mechanism_searched": "The adatom binds one more F, which may also stay bound to the terrace. The path ends at the adsorbed RuOF, if that has a minimum, and the desorption is then given only as an energy.", "bonds_to_form": ["Ru65–F68"], "bonds_free_to_break_or_stay": ["Ru59–F68", "Ru60–F68", "Ru64–F68"]}, "outcome": "6 saddles were found on the path. The step's largest rise is from the path's end to the products apart. At the barrier's saddle another adsorbed F moves most. The new bond forms over another saddle than the barrier's, which r²SCAN+rVV10 puts at +0.20 eV from the surface before the step. At the path's end the new ligand is on 1 terrace atom.", "values": [{"quantity": "barrier", "definition": "The energy of saddle 5 less that of the surface before the step. It's the path's largest rise from a minimum to a later saddle.", "eV": {"r²SCAN+rVV10": 0.25, "rev-vdW-DF2": 0.27, "RPBE": 0.26}, "agreement": "The slab's 2 methods with dispersion span 0.02 eV, or 8% of r²SCAN+rVV10's value."}, {"quantity": "reverse barrier", "definition": "The energy of saddle 5 less that of the path's end. It's the largest such rise on the way back from the path's end, from a minimum that has the new bond, and before any clearly lower one that lacks it.", "eV": {"r²SCAN+rVV10": 0.73, "rev-vdW-DF2": 0.73, "RPBE": 0.73}, "agreement": "The slab's 2 methods with dispersion span 0.00 eV, or 0% of r²SCAN+rVV10's value."}, {"quantity": "largest rise", "definition": "Each method's own largest rise from one state to a later one, between the reactants and the products, among the states that it calculated. In r²SCAN+rVV10 it's from the path's end to the products apart.", "eV": {"r²SCAN+rVV10": 5.12, "rev-vdW-DF2": 4.99, "RPBE": 3.64}, "agreement": "The slab's 2 methods with dispersion span 0.13 eV, or 3% of r²SCAN+rVV10's value.", "zero_point_term_to_add_eV": {"r²SCAN+rVV10": -0.05}}, {"quantity": "reaction energy", "definition": "The energy of the products apart less that of the surface before the step. It's negative where the step releases energy. The surface after is the lowest of 3 relaxed forms.", "eV": {"r²SCAN+rVV10": 4.63, "rev-vdW-DF2": 4.53, "RPBE": 3.17}, "agreement": "The slab's 2 methods with dispersion agree on the sign, and span 0.10 eV, or 2% of r²SCAN+rVV10's value. RPBE, without dispersion, has the same sign as r²SCAN+rVV10.", "zero_point_term_to_add_eV": {"r²SCAN+rVV10": -0.05}}, {"quantity": "reaction energy before anything leaves", "definition": "The energy of the path's end less that of the surface before the step. The path's end may not be the adsorbed product's lowest form.", "eV": {"r²SCAN+rVV10": -0.49, "rev-vdW-DF2": -0.46, "RPBE": -0.47}, "agreement": "The slab's 2 methods with dispersion agree on the sign, and span 0.03 eV, or 6% of r²SCAN+rVV10's value. RPBE, without dispersion, has the same sign as r²SCAN+rVV10.", "zero_point_term_to_add_eV": {"r²SCAN+rVV10": 0.01}}, {"quantity": "desorption energy of what leaves", "definition": "The energy of the products apart less that of the path's end. It includes the surface's relaxation afterwards, and no barrier to it was searched for. The path's end may not be the adsorbed product's lowest form.", "eV": {"r²SCAN+rVV10": 5.12, "rev-vdW-DF2": 4.99, "RPBE": 3.64}, "agreement": "The slab's 2 methods with dispersion agree on the sign, and span 0.13 eV, or 3% of r²SCAN+rVV10's value. RPBE, without dispersion, has the same sign as r²SCAN+rVV10.", "zero_point_term_to_add_eV": {"r²SCAN+rVV10": -0.05}}, {"quantity": "reaction energy to the lowest adsorbed product found", "definition": "The energy of the lowest adsorbed product of a separate search, to which no path is given, less that of the surface before the step. In it the adatom is on 3 terrace atoms, and has O at 1.84 Å (on 1 terrace atom) and F at 2.04 Å (on 1 terrace atom).", "eV": {"r²SCAN+rVV10": -0.57, "rev-vdW-DF2": -0.57, "RPBE": -0.58}, "agreement": "The slab's 2 methods with dispersion agree on the sign, and span 0.00 eV, or 0% of r²SCAN+rVV10's value. RPBE, without dispersion, has the same sign as r²SCAN+rVV10."}, {"quantity": "desorption energy from the lowest adsorbed product found", "definition": "The energy of the products apart less that of this adsorbed product. No barrier to it was searched for.", "eV": {"r²SCAN+rVV10": 5.2, "rev-vdW-DF2": 5.11, "RPBE": 3.76}, "agreement": "The slab's 2 methods with dispersion agree on the sign, and span 0.09 eV, or 2% of r²SCAN+rVV10's value. RPBE, without dispersion, has the same sign as r²SCAN+rVV10."}], "notes": ["In the surface after the step the other adsorbed F atoms are in the lowest arrangement that was relaxed for this record, so the energies to the gas include their rearranging.", "No rate is given, since the barrier or the vibrations that were calculated don't support one.", "In rev-vdW-DF2 the atoms' moments differ much from r²SCAN+rVV10's in the leaving gas and the path's end.", "RPBE's values are less sure, since the program warned of the leaving gas (changed spin).", "In RPBE the atoms' moments differ much from r²SCAN+rVV10's in the leaving gas and the path's end."], "states": {"about": "All of these are r²SCAN+rVV10's, unless a key names another method. An atom's number is its place in the cell, and a bonded neighbour is any atom within about 1.3 times the sum of the covalent radii, which at a saddle can be a mere contact. Energies count from the surface before the step, with any arriving gas far away. An imaginary wavenumber is from DFT's curvature along a direction that the optimiser's model gave, so its size is a lower limit. Atoms' moments are Hirshfeld's. Where a molecule has no bound empty level, its LUMO is a state of its box. A d band's centre is taken from 10 eV below the Fermi level to 5 eV above. The dipole is the whole cell's, and is positive where its positive end is on top.", "in_order": [{"state": "the surface before the step", "is": "a minimum", "energy_eV": 0.0, "lengths_Å": {"Ru65–F68": 4.34, "Ru59–F68": 4.38, "Ru60–F68": 3.53, "Ru64–F68": 2.18}, "bonded_neighbours_Å": {"Ru59": "9 Ru at 2.57 to 2.73", "Ru60": "F70 2.15, 9 Ru at 2.55 to 2.73", "Ru64": "F68 2.18, 9 Ru at 2.57 to 2.75", "Ru65": "O66 1.83, Ru54 2.34, Ru55 2.34, Ru50 2.54", "F68": "Ru64 2.18, Ru49 2.26, Ru61 2.31"}, "bader_charges_e": {"Ru59": -0.04, "Ru60": 0.2, "Ru64": 0.18, "Ru65": 0.44, "F68": -0.65}, "work_function_eV": 5.56, "d_band_centres_from_the_fermi_level_eV": {"Ru59": -1.61, "Ru60": -1.78, "Ru64": -1.74, "Ru65": -1.74}, "dipole_e_Å": -0.25}, {"state": "the path's start", "is": "a minimum", "energy_eV": 0.0, "lengths_Å": {"Ru65–F68": 4.34, "Ru59–F68": 4.38, "Ru60–F68": 3.53, "Ru64–F68": 2.18}}, {"state": "saddle 1", "is": "a saddle", "energy_eV": 0.01, "lengths_Å": {"Ru65–F68": 4.33, "Ru59–F68": 4.37, "Ru60–F68": 3.49, "Ru64–F68": 2.2}, "angles_deg": {"Ru59–F68–Ru65": 160, "Ru60–F68–Ru65": 134, "Ru64–F68–Ru65": 130}, "imaginary_wavenumber_per_cm": 55, "bonded_neighbours_Å": {"Ru59": "9 Ru at 2.57 to 2.72", "Ru60": "F70 2.20, 9 Ru at 2.56 to 2.72", "Ru64": "F68 2.20, 9 Ru at 2.56 to 2.76", "Ru65": "O66 1.83, Ru54 2.34, Ru55 2.35, Ru50 2.54", "F68": "Ru64 2.20, Ru61 2.24, Ru49 2.30"}, "bader_charges_e": {"Ru59": -0.04, "Ru60": 0.17, "Ru64": 0.18, "Ru65": 0.44, "F68": -0.65}, "work_function_eV": 5.55, "dipole_e_Å": -0.24}, {"state": "intermediate 1", "is": "a minimum", "energy_eV": 0.01, "lengths_Å": {"Ru65–F68": 4.34, "Ru59–F68": 4.37, "Ru60–F68": 3.49, "Ru64–F68": 2.2}, "other_bonds_since_the_reactants": "Ru56–F70 formed"}, {"state": "saddle 2", "is": "a saddle", "energy_eV": 0.01, "lengths_Å": {"Ru65–F68": 4.35, "Ru59–F68": 4.36, "Ru60–F68": 3.48, "Ru64–F68": 2.2}, "angles_deg": {"Ru59–F68–Ru65": 160, "Ru60–F68–Ru65": 135, "Ru64–F68–Ru65": 130}, "imaginary_wavenumber_per_cm": 52, "bonded_neighbours_Å": {"Ru59": "9 Ru at 2.57 to 2.72", "Ru60": "9 Ru at 2.55 to 2.72", "Ru64": "F68 2.20, 9 Ru at 2.55 to 2.76", "Ru65": "O66 1.83, Ru54 2.34, Ru55 2.35, Ru50 2.53", "F68": "Ru64 2.20, Ru61 2.22, Ru49 2.32"}, "bader_charges_e": {"Ru59": -0.04, "Ru60": 0.09, "Ru64": 0.18, "Ru65": 0.44, "F68": -0.66}, "work_function_eV": 5.55, "dipole_e_Å": -0.24, "other_bonds_since_the_reactants": "Ru56–F70 formed"}, {"state": "intermediate 2", "is": "a minimum", "energy_eV": 0.01, "lengths_Å": {"Ru65–F68": 4.38, "Ru59–F68": 4.35, "Ru60–F68": 3.46, "Ru64–F68": 2.2}, "other_bonds_since_the_reactants": "Ru56–F70 formed, and Ru60–F70 parted"}, {"state": "saddle 3", "is": "a saddle", "energy_eV": 0.03, "lengths_Å": {"Ru65–F68": 4.88, "Ru59–F68": 3.99, "Ru60–F68": 2.96, "Ru64–F68": 2.15}, "angles_deg": {"Ru59–F68–Ru65": 152, "Ru60–F68–Ru65": 133, "Ru64–F68–Ru65": 112}, "imaginary_wavenumber_per_cm": 42, "bonded_neighbours_Å": {"Ru59": "9 Ru at 2.58 to 2.72", "Ru60": "9 Ru at 2.52 to 2.73", "Ru64": "F68 2.15, 9 Ru at 2.55 to 2.77", "Ru65": "O66 1.83, Ru55 2.34, Ru54 2.34, Ru50 2.53", "F68": "Ru61 2.13, Ru64 2.15"}, "bader_charges_e": {"Ru59": -0.04, "Ru60": 0.05, "Ru64": 0.21, "Ru65": 0.44, "F68": -0.65}, "work_function_eV": 5.58, "dipole_e_Å": -0.26, "other_bonds_since_the_reactants": "Ru49–F69 and Ru56–F70 formed, and Ru49–F68 and Ru60–F70 parted"}, {"state": "intermediate 3", "is": "a minimum", "energy_eV": -0.02, "lengths_Å": {"Ru65–F68": 5.24, "Ru59–F68": 3.61, "Ru60–F68": 2.24, "Ru64–F68": 2.31}, "other_bonds_since_the_reactants": "Ru49–F69, Ru53–F70 and Ru56–F70 formed, and Ru49–F68, Ru53–F69 and Ru60–F70 parted"}, {"state": "saddle 4", "is": "a saddle", "energy_eV": 0.09, "lengths_Å": {"Ru65–F68": 4.4, "Ru59–F68": 2.76, "Ru60–F68": 2.16, "Ru64–F68": 2.14}, "angles_deg": {"Ru59–F68–Ru65": 50, "Ru60–F68–Ru65": 74, "Ru64–F68–Ru65": 115}, "imaginary_wavenumber_per_cm": 47, "bonded_neighbours_Å": {"Ru59": "9 Ru at 2.54 to 2.73", "Ru60": "F68 2.16, 9 Ru at 2.56 to 2.73", "Ru64": "F68 2.14, 9 Ru at 2.54 to 2.76", "Ru65": "O66 1.83, Ru55 2.34, Ru54 2.35, Ru50 2.52", "F68": "Ru64 2.14, Ru60 2.16"}, "bader_charges_e": {"Ru59": 0.03, "Ru60": 0.19, "Ru64": 0.23, "Ru65": 0.44, "F68": -0.66}, "work_function_eV": 5.53, "dipole_e_Å": -0.23, "other_bonds_since_the_reactants": "Ru49–F69, Ru53–F70 and Ru56–F70 formed, and Ru49–F68, Ru53–F69, Ru60–F70 and Ru61–F68 parted"}, {"state": "intermediate 4", "is": "a minimum", "energy_eV": 0.07, "lengths_Å": {"Ru65–F68": 4.0, "Ru59–F68": 2.28, "Ru60–F68": 2.26, "Ru64–F68": 2.2}, "other_bonds_since_the_reactants": "Ru49–F69, Ru53–F70 and Ru56–F70 formed, and Ru49–F68, Ru53–F69, Ru60–F70 and Ru61–F68 parted"}, {"state": "saddle 5", "is": "a saddle", "energy_eV": 0.25, "lengths_Å": {"Ru65–F68": 3.73, "Ru59–F68": 2.2, "Ru60–F68": 2.17, "Ru64–F68": 2.45}, "angles_deg": {"Ru59–F68–Ru65": 63, "Ru60–F68–Ru65": 90, "Ru64–F68–Ru65": 134}, "imaginary_wavenumber_per_cm": 74, "bonded_neighbours_Å": {"Ru59": "F68 2.20, 9 Ru at 2.59 to 2.74", "Ru60": "F68 2.17, 9 Ru at 2.57 to 2.75", "Ru64": "F69 2.22, 9 Ru at 2.56 to 2.75", "Ru65": "O66 1.83, Ru55 2.33, Ru54 2.36, Ru50 2.53", "F68": "Ru60 2.17, Ru59 2.20"}, "bader_charges_e": {"Ru59": 0.15, "Ru60": 0.18, "Ru64": 0.28, "Ru65": 0.45, "F68": -0.67}, "work_function_eV": 5.46, "dipole_e_Å": -0.2, "other_bonds_since_the_reactants": "Ru49–F69, Ru53–F70, Ru56–F70 and Ru64–F69 formed, and Ru49–F68, Ru52–F69, Ru53–F69, Ru60–F70 and Ru61–F68 parted"}, {"state": "intermediate 5", "is": "a minimum", "energy_eV": 0.1, "lengths_Å": {"Ru65–F68": 3.78, "Ru59–F68": 2.22, "Ru60–F68": 2.17, "Ru64–F68": 2.4}, "other_bonds_since_the_reactants": "Ru49–F69, Ru53–F70, Ru56–F70 and Ru61–F69 formed, and Ru49–F68, Ru52–F69, Ru53–F69, Ru60–F70 and Ru61–F68 parted"}, {"state": "saddle 6", "is": "a saddle", "energy_eV": 0.2, "lengths_Å": {"Ru65–F68": 2.9, "Ru59–F68": 2.08, "Ru60–F68": 2.42, "Ru64–F68": 3.09}, "angles_deg": {"Ru59–F68–Ru65": 81, "Ru60–F68–Ru65": 103, "Ru64–F68–Ru65": 140}, "imaginary_wavenumber_per_cm": 139, "bonded_neighbours_Å": {"Ru59": "F68 2.08, 9 Ru at 2.58 to 2.74", "Ru60": "9 Ru at 2.54 to 2.76", "Ru64": "F69 2.25, 9 Ru at 2.54 to 2.75", "Ru65": "O66 1.83, Ru55 2.33, Ru54 2.38, Ru50 2.59", "F68": "Ru59 2.08"}, "bader_charges_e": {"Ru59": 0.22, "Ru60": 0.12, "Ru64": 0.18, "Ru65": 0.51, "F68": -0.68}, "work_function_eV": 5.42, "dipole_e_Å": -0.18, "other_bonds_since_the_reactants": "Ru49–F69, Ru53–F70, Ru56–F70, Ru61–F69 and Ru64–F69 formed, and Ru49–F68, Ru52–F69, Ru53–F69, Ru60–F70 and Ru61–F68 parted"}, {"state": "the path's end", "is": "a minimum", "energy_eV": -0.49, "lengths_Å": {"Ru65–F68": 2.05, "Ru59–F68": 2.22, "Ru60–F68": 3.55, "Ru64–F68": 3.97}, "bonded_neighbours_Å": {"Ru59": "F68 2.22, 10 Ru at 2.60 to 3.14", "Ru60": "9 Ru at 2.55 to 2.70", "Ru64": "F69 2.26, 9 Ru at 2.55 to 2.76", "Ru65": "O66 1.84, F68 2.05, Ru54 2.35, Ru55 2.35, Ru50 2.67, Ru59 3.14", "F68": "Ru65 2.05, Ru59 2.22"}, "bader_charges_e": {"Ru59": 0.19, "Ru60": 0.0, "Ru64": 0.15, "Ru65": 0.72, "F68": -0.68}, "moments_muB": {"cell": 0.75, "Ru59": 0.01, "Ru60": 0.0, "Ru64": -0.01, "Ru65": 0.72, "F68": 0.03}, "work_function_eV": 5.49, "dipole_e_Å": -0.22, "other_bonds_since_the_reactants": "Ru49–F69, Ru53–F70, Ru56–F70, Ru61–F69 and Ru64–F69 formed, and Ru49–F68, Ru52–F69, Ru53–F69, Ru60–F70 and Ru61–F68 parted"}, {"state": "the surface after the step", "is": "a minimum", "bonded_neighbours_Å": {"Ru59": "F67 2.25, 9 Ru at 2.57 to 2.74", "Ru60": "F67 2.22, 9 Ru at 2.56 to 2.75", "Ru64": "F67 2.26, 9 Ru at 2.57 to 2.72"}, "bader_charges_e": {"Ru59": 0.14, "Ru60": 0.16, "Ru64": 0.13}, "work_function_eV": 5.48, "dipole_e_Å": -0.19}, {"state": "the leaving gas", "is": "a molecule of RuOF", "lengths_Å": {"Ru65–F68": 1.86}, "bonded_neighbours_Å": {"Ru65": "O66 1.68, F68 1.86", "F68": "Ru65 1.86"}, "bader_charges_e": {"Ru65": 1.27, "F68": -0.61}, "moments_muB": {"molecule": 3.0, "Ru65": 2.47, "O66": 0.44}, "homo_lumo_gap_eV": {"r²SCAN+rVV10": 1.51}}]}, "structures": {"about": "Positions in Å of the reacting groups and the atoms that hold them, with the vacuum along +z. The minima and saddles are r²SCAN+rVV10's. The slab is periodic in its plane, so two bonded atoms may be printed a cell apart.", "the path's start": "Ru49 1.32 0.75 12.26; Ru50 -0.10 3.07 12.37; Ru54 2.83 3.06 12.37; Ru55 1.37 5.60 12.37; Ru59 4.04 5.45 12.33; Ru60 2.65 7.80 12.32; Ru61 -1.33 0.77 12.27; Ru64 5.38 7.82 12.30; Ru65 1.54 4.00 14.07; O66 -0.05 3.12 14.33; F68 5.43 9.28 13.93", "saddle 1": "Ru49 1.32 0.76 12.26; Ru50 -0.10 3.07 12.37; Ru54 2.83 3.06 12.37; Ru55 1.37 5.57 12.35; Ru59 4.04 5.45 12.33; Ru60 2.66 7.79 12.31; Ru61 -1.32 0.76 12.28; Ru64 5.38 7.82 12.30; Ru65 1.53 3.99 14.08; O66 -0.05 3.11 14.33; F68 5.35 9.30 13.93", "saddle 2": "Ru49 1.32 0.76 12.26; Ru50 -0.11 3.06 12.37; Ru54 2.83 3.07 12.37; Ru55 1.37 5.57 12.35; Ru59 4.05 5.44 12.33; Ru60 2.67 7.76 12.28; Ru61 -1.33 0.75 12.29; Ru64 5.37 7.82 12.30; Ru65 1.52 3.99 14.08; O66 -0.06 3.11 14.34; F68 5.33 9.29 13.94", "saddle 3": "Ru49 1.37 0.75 12.26; Ru50 -0.11 3.05 12.38; Ru54 2.83 3.08 12.36; Ru55 1.36 5.61 12.37; Ru59 4.03 5.44 12.32; Ru60 2.70 7.75 12.27; Ru61 -1.32 0.73 12.32; Ru64 5.34 7.82 12.30; Ru65 1.52 4.01 14.07; O66 -0.04 3.09 14.35; F68 4.75 8.98 14.02", "saddle 4": "Ru49 1.36 0.71 12.30; Ru50 -0.10 3.05 12.38; Ru54 2.84 3.05 12.36; Ru55 1.36 5.61 12.38; Ru59 4.04 5.42 12.30; Ru60 2.74 7.76 12.31; Ru61 -1.36 0.78 12.29; Ru64 5.33 7.78 12.29; Ru65 1.53 4.00 14.06; O66 -0.05 3.11 14.35; F68 4.07 7.59 14.00", "saddle 5": "Ru49 1.33 0.73 12.29; Ru50 -0.10 3.05 12.38; Ru54 2.85 3.03 12.36; Ru55 1.33 5.59 12.36; Ru59 4.03 5.46 12.35; Ru60 2.72 7.75 12.31; Ru61 -1.37 0.79 12.29; Ru64 5.42 7.82 12.31; Ru65 1.53 4.01 14.06; O66 -0.04 3.11 14.34; F68 3.85 6.92 13.97", "saddle 6": "Ru49 1.33 0.75 12.29; Ru50 -0.07 3.08 12.38; Ru54 2.85 3.04 12.37; Ru55 1.32 5.60 12.31; Ru59 4.03 5.47 12.34; Ru60 2.70 7.73 12.32; Ru61 -1.31 0.76 12.30; Ru64 5.41 7.83 12.28; Ru65 1.58 4.11 14.09; O66 0.05 3.15 14.33; F68 3.45 6.32 14.14", "the path's end": "Ru49 1.32 0.73 12.28; Ru50 -0.03 3.10 12.40; Ru54 2.85 3.02 12.34; Ru55 1.34 5.63 12.34; Ru59 4.02 5.44 12.37; Ru60 2.70 7.79 12.29; Ru61 -1.31 0.76 12.31; Ru64 5.39 7.83 12.30; Ru65 1.75 4.13 14.10; O66 0.16 3.21 14.32; F68 3.48 5.13 14.50"}, "notes_on_the_results": {"doubts": ["The single point of the lowest adsorbed product has a force of 0.46 eV/Å, where the run that made its structure had 0.01. That run had no spin, and the single point has moments.", "At saddle 5 none of the step's own bonds is clearly forming or breaking: each is either well beyond a bond's length or little changed by the unstable mode, in which F69 moves most. So it's either a very loose saddle or that of another motion on the way, such as a group's turning. Values that rest on it are this path's, and a better path may lie lower.", "The single point of the path's end has a force of 0.49 eV/Å, where the run that made its structure had 0.01. That run had no spin, and the single point has moments."]}, "run_times": ["search for an adatom's site with the learned potential PET-MAD and D3(BJ), 2 runs (70 atoms): 429 to 549 s each on 16 vCPUs (AMD EPYC, Intel Xeon).", "r²SCAN+rVV10 relaxation, with the learned potential PET-MAD choosing the steps, 11 runs (67 to 70 atoms): 137 to 1,135 s each on 16 vCPUs (AMD EPYC, AMD EPYC 9755, Intel Xeon).", "r²SCAN+rVV10 single point, with a search for lower electronic states, 25 runs (67 to 70 atoms): 653 to 4,698 s each on 16 vCPUs (AMD EPYC, AMD EPYC 9755, Intel Xeon, Intel Xeon Platinum 8488C).", "r²SCAN+rVV10 relaxations of a molecule in the DFT code, from several shapes and spins (3 atoms): 2,573 s on 8 vCPUs (AMD EPYC).", "starts for a second search with the learned potential PET-MAD and D3(BJ), 2 runs (70 atoms): 259 to 355 s each on 8 vCPUs (AMD EPYC).", "searches for saddles and their ends with a learned potential, and not DFT, 7 runs (70 atoms): 50 to 118 s each on one shared H100.", "single points on a second search's paths with the learned potential PET-MAD and D3(BJ), 2 runs (70 atoms): 40 to 64 s each on 4 vCPUs (AMD EPYC, Intel Xeon).", "search for the step's paths with the learned potential PET-MAD and D3(BJ), 2 runs (70 atoms): 2,063 to 2,594 s each on 16 vCPUs (AMD EPYC).", "r²SCAN+rVV10 search for saddles and their ends in the DFT code, with the learned potential PET-MAD choosing the steps, 2 runs (70 atoms): 3,718 to 9,747 s each on 16 vCPUs (AMD EPYC 9755, Intel Xeon).", "relaxations with the learned potential PET-MAD and D3(BJ) (67 atoms): 352 s on 8 vCPUs (AMD EPYC).", "r²SCAN+rVV10 relaxation of a molecule in the DFT code, with the learned potential PET-MAD choosing the steps, 3 runs (3 atoms): 172 to 985 s each on 8 vCPUs (AMD EPYC, Intel Xeon).", "r²SCAN+rVV10 single point of a molecule in the DFT code, with a search for lower electronic states, 2 runs (3 atoms): 93 to 138 s each on 8 vCPUs (AMD EPYC, Intel Xeon).", "rev-vdW-DF2 single point of a molecule in the DFT code, with a search for lower electronic states (3 atoms): 149 s on 8 vCPUs (AMD EPYC).", "RPBE single point of a molecule in the DFT code, with a search for lower electronic states (3 atoms): 66 s on 8 vCPUs (AMD EPYC).", "rev-vdW-DF2 single point, with a search for lower electronic states, 2 runs (70 atoms): 205 to 300 s each on 16 vCPUs (AMD EPYC).", "RPBE single point, with a search for lower electronic states, 2 runs (70 atoms): 232 to 1,041 s each on 16 vCPUs (AMD EPYC, Intel Xeon).", "rev-vdW-DF2 single points on 3 structures in the DFT code, with a search for lower electronic states (70 atoms): 820 s on 16 vCPUs (AMD EPYC).", "RPBE single points on 3 structures in the DFT code, with a search for lower electronic states (70 atoms): 1,092 s on 16 vCPUs (Intel Xeon).", "r²SCAN+rVV10 force constants by finite differences in the DFT code, 5 runs (67 to 70 atoms): 696 to 3,738 s each on 16 vCPUs (AMD EPYC, AMD EPYC 9755).", "r²SCAN+rVV10 force constants by finite differences in the DFT code (3 atoms): 283 s on 8 vCPUs (AMD EPYC).", "relaxations with a learned potential, and not DFT (70 atoms): 1 s on one shared H100.", "r²SCAN+rVV10 rough relaxation of a proposed saddle across its mode in the DFT code, with the learned potential PET-MAD choosing the steps, 6 runs (70 atoms): 140 to 337 s each on 16 vCPUs (AMD EPYC 9755, Intel Xeon 6975P-C, Intel Xeon Platinum 8488C).", "r²SCAN+rVV10 rough relaxation of a proposed minimum in the DFT code, with the learned potential PET-MAD choosing the steps, 5 runs (70 atoms): 174 to 259 s each on 16 vCPUs (AMD EPYC 9755, Intel Xeon 6975P-C, Intel Xeon Platinum 8488C).", "rev-vdW-DF2 single points on 7 structures in the DFT code, with a search for lower electronic states (70 atoms): 4,440 s on 16 vCPUs (AMD EPYC 9755).", "RPBE single points on 7 structures in the DFT code, with a search for lower electronic states (70 atoms): 3,721 s on 16 vCPUs (AMD EPYC 9755)."]}